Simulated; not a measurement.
{"title": "Surface group's replacement, on hydroxylated bixbyite Y₂O₃(111), with 3.1 bridging OH per nm²: MeOH replaces a surface OH with OMe, releasing H₂O", "sort": "surface group's replacement", "process": "Steps of this sort occur in a surface's treatment before or during atomic layer deposition. These molecules and this surface are one of many combinations that were calculated for comparison, and need not be a working process.", "equation": "OH* + MeOH → OMe* + H₂O", "notation": "A star marks what is bound to the surface.", "surface": "hydroxylated bixbyite Y₂O₃(111), with 3.1 bridging OH per nm²", "molecules": ["MeOH, methanol", "H₂O, water"], "series": [{"series": "on several surfaces: MeOH replaces a surface OH with OMe, releasing H₂O", "what_changes": "the surface", "here": "hydroxylated bixbyite Y₂O₃(111), with 3.1 bridging OH per nm²"}, {"series": "on hydroxylated bixbyite Y₂O₃(111), with 3.1 bridging OH per nm²: HY replaces a surface OH with Y, releasing H₂O", "what_changes": "the molecule HY", "here": "MeOH"}], "method": {"slab": "The slab was cut from the bulk crystal, with 3 trilayers, of which the lowest is held. Water was split on it, at places that were sought with the learned potential PET-MAD and ranked in r²SCAN+rVV10. Its back has the same ending, which is held too. The cell has r²SCAN+rVV10's own lattice constants. For this record DFT relaxed all but the 49 held atoms of the slab's 138 (Y₄₈H₁₂O₇₈), in a periodic cell of 14.97 by 14.97 Å at 120° (1.94 nm²) that is 25 Å high. Any DFT that went into making the slab beforehand, as for its lattice constants, was done in our DFT code, another plane-wave PAW code.", "dft": "Plane-wave PAW DFT in VASP 6.6.1, with a cutoff of 500 eV, the Γ point alone, Gaussian smearing of 0.01 eV and a dipole correction. Each gas is one molecule in a box, at the same cutoff. The PAW datasets are VASP's C_GW_new, H_GW, O_GW_new and Y_sv, whose projectors are applied in real space on slabs. Structures were converged on r²SCAN+rVV10's own forces, to 0.03 eV/Å unless a doubt says otherwise, by our optimiser, in which a learned potential only chooses the next point. Each energy is then a single point from a fresh start, with its total moment held at a whole number. Where a closed shell on a slab had orbitals that polarise easily, or a narrow gap, a start with opposed moments was tried too, and a triplet if that won, if the gap was narrow or, in r²SCAN+rVV10, if one atom had filled and empty levels close together. A molecule with a small gap was tried at other total moments. Other methods began from r²SCAN+rVV10's moments, and on a slab kept an open shell's total. The lowest state is given, and that search can miss a lower one. The values in HSE06-D3(BJ), rev-vdW-DF2 and RPBE are such single points on r²SCAN+rVV10's structures, and not those methods' own minima or saddles. RPBE has no dispersion term, so can put a state that dispersion binds, as it does a large adsorbed molecule, far too high. Short launches in RPBE start each run, seed its spins, and print the charges of r²SCAN+rVV10's orbitals, which they then hold still. Their energies and forces, of which VASP can warn, aren't used.", "search": "Paths were searched with the potential PET-MAD (PET-MAD-S 1.6, learned from r²SCAN without spin), with D3(BJ) added. From 3 choices of reacting atoms it relaxed 224 poses with the bonds half made, tried to climb from 32 of them to saddles, and drove the bonds from 20 other starts, and found 11 paths, repeats included. A second learned potential made 160 further searches for saddles and relaxed 200 poses of the adsorbed gas. The path that is given began as the second potential's proposal. 6 of the lowest paths were then tried in DFT. The record gives one that runs downhill from the gas if there is one, and otherwise the lowest, preferring those without side reactions. Each saddle has a negative curvature in DFT, and was followed down on both sides. A lower path, or another reaction altogether, may exist. Any barrier between the gas and the path's start wasn't searched for in DFT.", "zero_point_terms": "They are harmonic, from the vibrations of 20 atoms at and around the reacting bonds, with all the others held. Each is for r²SCAN+rVV10's own states, and needn't suit a method whose value is between others. None is given for a value whose free molecule isn't wholly among those atoms. DFT's are from central differences of 0.03 Å, which soften the turning of an X–H, so that a free H₂'s or HF's reads up to about 200i cm⁻¹. "}, "known_errors": ["This sort of step hasn't been checked against measurements. Where 17 of our saddles' energies from the gas were set against experiments, mostly for small molecules on silicon and metals, r²SCAN+rVV10 was off by 0.38 eV on average (70% of their mean size), and too low in 16. On the same structures the error was 0.30 eV (55%) in rev-vdW-DF2, 0.28 eV (51%) in RPBE. These checks, and any counts of repeated searches, are from calculations in our DFT code, another code. On our DFT code's structures for 81 cases, VASP's barriers and energies differed from that code's by a mean 0.016 eV in r²SCAN+rVV10 (1.4% of their mean size), by 0.009 eV or less in HSE06-D3(BJ) and RPBE (under 1%), and by 0.031 eV in rev-vdW-DF2 (3%). In the 38 quickest of 64 cases that were repeated whole, r²SCAN+rVV10's values differed by a median 0.013 eV (1%). But three of those searches ended with another path or site, and had values up to fourfold, or 1.5 eV, apart.", "In 97 random steps of this kind, searched with one potential, a second search with twice the tries found a path more than 0.1 eV lower, or one with no barrier, in 16, where barriers averaged 0.9 eV. Three slower ones hadn't ended, and neither search can find a mechanism that wasn't among its routes.", "In our DFT code, a finer k-mesh moved barriers and reaction energies by under 0.01 eV on average (under 1%), and by 0.17 eV at most.", "Energies are electronic ones, extrapolated to no smearing, with no zero-point, thermal or entropy terms and no spin–orbit coupling. They hold for this slab and coverage, and the slab's size wasn't varied for this case."], "doubts": ["Some of these results are doubtful; see the notes after them."], "reacting_bonds": {"site_and_mechanism": "in place of an OH bonded to three Y, with the molecule's hydrogen going straight to the OH", "bonds_to_form": ["H144–O132", "Y111–O140"], "bonds_to_break": ["O140–H144"], "bonds_free_to_break_or_stay": ["Y102–O132", "Y111–O132", "Y116–O132"]}, "outcome": "One saddle was found on the path. The path's largest rise is from the adsorbed complex to the products apart.", "values": [{"quantity": "barrier"}, {"quantity": "saddle's energy from the gas"}, {"quantity": "reverse barrier"}, {"quantity": "largest rise"}, {"quantity": "adsorption energy", "definition": "The energy of the adsorbed complex less that of the reactants apart. It's negative where the gas binds, before it reacts. Only places near the reacting sites were searched.", "eV": {"r²SCAN+rVV10": -1.15, "HSE06-D3(BJ)": -1.19, "rev-vdW-DF2": -1.06, "RPBE": -0.54}, "agreement": "The slab's 3 methods with dispersion agree on the sign, and span 0.13 eV, or 11% of r²SCAN+rVV10's value. RPBE, without dispersion, has the same sign as r²SCAN+rVV10."}, {"quantity": "reaction energy"}, {"quantity": "reaction energy before anything leaves"}, {"quantity": "desorption energy of what leaves"}], "notes": ["A separate search over sites and conformers found no product of this equation alone that lies more than 0.05 eV below this path's.", "HSE06-D3(BJ)'s exact exchange is on VASP's coarser grid (PRECFOCK = Fast). "], "states": {"about": "All of these are r²SCAN+rVV10's, unless a key names another method. An atom's number is its place in the cell, and a bonded neighbour is any atom within about 1.3 times the sum of the covalent radii, which at a saddle can be a mere contact. Energies count from the surface before the step, with any arriving gas far away. An imaginary wavenumber is from DFT's curvature along a direction that the optimiser's model gave, so its size is roughly a lower limit. Stiff vibrations are the harmonic ones above 1300 cm⁻¹, of the atoms around the reacting bonds alone. A slab's gap and edges are those of the whole thin slab at its k-points, surface states and underside included, so they aren't the material's own. Where a molecule has no bound empty level, its LUMO is a state of its box. The dipole is the whole cell's, and is positive where its positive end is on top. Bader's charges are from VASP's smooth valence density, in basins that critic2 found, and in tests lay up to 0.23 e from those of our DFT code (about 6% of Si's, and 10% of H's). ", "in_order": [{"state": "the surface before the step", "is": "a minimum", "lengths_Å": {"Y102–O132": 2.79, "Y111–O132": 2.51, "Y116–O132": 2.41}, "stiff_vibrations_per_cm": [3815], "bonded_neighbours_Å": {"Y102": "O101 2.23, O123 2.25, O79 2.26, O95 2.26, O99 2.28, O132 2.79", "Y111": "O122 2.22, O85 2.27, O96 2.31, O119 2.31, O101 2.33, O132 2.51", "Y116": "O96 2.15, O125 2.23, O95 2.23, O90 2.35, O132 2.41, O129 2.47", "O132": "H138 0.96, Y116 2.41, Y111 2.51, Y102 2.79"}, "bader_charges_e": {"Y102": 2.2, "Y111": 2.23, "Y116": 2.23, "O132": -1.43}, "gap_eV": {"r²SCAN+rVV10": 3.86, "HSE06-D3(BJ)": 4.64}, "band_edges_from_the_vacuum_eV": {"r²SCAN+rVV10": {"highest_filled": -5.14, "lowest_empty": -1.28}, "HSE06-D3(BJ)": {"highest_filled": -5.83, "lowest_empty": -1.19}}, "dipole_e_Å": 0.02}, {"state": "the arriving gas", "is": "a molecule of CH₄O", "lengths_Å": {"O140–H144": 0.96}, "stiff_vibrations_per_cm": [1357, 3803], "bonded_neighbours_Å": {"O140": "H144 0.96, C139 1.42", "H144": "O140 0.96"}, "bader_charges_e": {"O140": -1.17, "H144": 0.61}, "homo_lumo_gap_eV": {"r²SCAN+rVV10": 6.37, "HSE06-D3(BJ)": 7.05}}, {"state": "the adsorbed complex", "is": "a minimum off the path, the lowest that was found with the gas whole, which may lie at another site", "energy_eV": -1.15, "lengths_Å": {"O140–H144": 1.03, "O140–Y102": 2.39, "H144–O132": 1.52}, "stiff_vibrations_per_cm": [1563, 2604, 3798], "bonded_neighbours_Å": {"Y102": "O99 2.22, O123 2.26, O101 2.26, O95 2.28, O79 2.29, O140 2.39", "O132": "H138 0.96, Y116 2.46, Y111 2.49", "O140": "H144 1.03, C139 1.43, Y102 2.39", "H144": "O140 1.03"}, "bader_charges_e": {"Y102": 2.21, "O132": -1.37, "O140": -1.28, "H144": 0.67, "sum over the atoms from the gas": -0.06}, "gap_eV": {"r²SCAN+rVV10": 3.9, "HSE06-D3(BJ)": 4.67}, "dipole_e_Å": 0.05, "other_bonds_since_the_reactants": "Y102–O140 formed"}, {"state": "the path's start", "is": "a minimum", "energy_eV": -0.9, "lengths_Å": {"H144–O132": 1.46, "Y111–O140": 2.38, "O140–H144": 1.04, "Y102–O132": 2.54, "Y111–O132": 3.58, "Y116–O132": 2.45}}, {"state": "the saddle", "is": "a saddle", "energy_eV": -0.77, "lengths_Å": {"H144–O132": 1.29, "Y111–O140": 2.41, "O140–H144": 1.12, "Y102–O132": 2.35, "Y111–O132": 3.75, "Y116–O132": 3.01}, "angles_deg": {"O140–H144–O132": 163, "Y102–O132–H144": 125, "Y111–O132–H144": 44, "Y116–O132–H144": 73, "H144–O140–Y111": 109, "O132–Y111–O140": 38}, "stiff_vibrations_per_cm": [1369, 1716, 3829], "bonded_neighbours_Å": {"Y102": "O123 2.25, O99 2.27, O101 2.27, O79 2.30, O95 2.30, O132 2.35", "Y111": "O122 2.19, O85 2.27, O119 2.28, O96 2.33, O101 2.34, O140 2.41", "Y116": "O96 2.15, O125 2.23, O95 2.23, O90 2.29, O129 2.45", "O132": "H138 0.96, Y102 2.35", "O140": "H144 1.12, C139 1.42, Y111 2.41", "H144": "O140 1.12"}, "bader_charges_e": {"Y102": 2.21, "Y111": 2.23, "Y116": 2.22, "O132": -1.36, "O140": -1.29, "H144": 0.66}, "gap_eV": {"r²SCAN+rVV10": 3.88, "HSE06-D3(BJ)": 4.65}, "dipole_e_Å": 0.07}, {"state": "the path's end", "is": "a minimum", "energy_eV": -1.1, "lengths_Å": {"H144–O132": 1.04, "Y111–O140": 2.5, "O140–H144": 1.5, "Y102–O132": 2.4, "Y111–O132": 3.97, "Y116–O132": 4.05}, "stiff_vibrations_per_cm": [1624, 2480, 3780], "bonded_neighbours_Å": {"Y102": "O99 2.22, O101 2.25, O123 2.26, O79 2.28, O95 2.29, O132 2.40", "Y111": "O122 2.22, O85 2.27, O119 2.28, O96 2.32, O101 2.33, O140 2.50", "Y116": "O96 2.14, O125 2.22, O95 2.25, O90 2.33, O140 2.44, O129 2.48", "O132": "H138 0.96, H144 1.04, Y102 2.40", "O140": "C139 1.42, Y116 2.44, Y111 2.50", "H144": "O132 1.04"}, "bader_charges_e": {"Y102": 2.2, "Y111": 2.23, "Y116": 2.22, "O132": -1.35, "O140": -1.28, "H144": 0.67}, "gap_eV": {"r²SCAN+rVV10": 3.9, "HSE06-D3(BJ)": 4.68}, "dipole_e_Å": -0.05, "other_bonds_since_the_reactants": "Y116–O140 formed"}, {"state": "the surface after the step", "is": "a minimum", "lengths_Å": {"Y111–O140": 2.42}, "bonded_neighbours_Å": {"Y102": "O101 2.23, O79 2.23, O99 2.24, O123 2.25, O95 2.26", "Y111": "O122 2.22, O85 2.29, O119 2.30, O96 2.31, O101 2.35, O140 2.42", "Y116": "O96 2.15, O125 2.23, O95 2.25, O90 2.36, O140 2.37, O129 2.47", "O140": "C139 1.40, Y116 2.37, Y111 2.42"}, "bader_charges_e": {"Y102": 2.19, "Y111": 2.23, "Y116": 2.23, "O140": -1.31}, "gap_eV": {"r²SCAN+rVV10": 3.88, "HSE06-D3(BJ)": 4.67}, "band_edges_from_the_vacuum_eV": {"r²SCAN+rVV10": {"highest_filled": -5.22, "lowest_empty": -1.34}, "HSE06-D3(BJ)": {"highest_filled": -5.91, "lowest_empty": -1.24}}, "dipole_e_Å": -0.07, "other_bonds_since_the_reactants": "Y116–O140 formed"}, {"state": "the leaving gas", "is": "a molecule of H₂O", "lengths_Å": {"H144–O132": 0.96}, "stiff_vibrations_per_cm": [1634, 3781, 3885], "bonded_neighbours_Å": {"O132": "H144 0.96, H138 0.96", "H144": "O132 0.96"}, "bader_charges_e": {"O132": -1.24, "H144": 0.62}, "homo_lumo_gap_eV": {"r²SCAN+rVV10": 7.19, "HSE06-D3(BJ)": 7.95}}]}, "structures": {"about": "Positions in Å of the reacting groups and the atoms that hold them, with the vacuum along +z. The slab is periodic in its plane, so two bonded atoms may be printed a cell apart. The minima and saddles are r²SCAN+rVV10's.", "the saddle": "O79 -1.74 9.90 11.90; O85 -3.66 6.16 12.17; O90 -7.32 10.96 13.37; O95 -4.07 10.66 13.53; O96 -5.43 7.86 13.63; O99 0.22 10.66 13.87; O101 -1.93 7.81 13.93; Y102 -1.95 10.06 14.19; Y111 -3.77 6.43 14.41; Y116 -5.80 9.75 14.59; O119 -5.62 5.19 14.89; O122 -2.06 5.15 14.89; O123 -1.93 12.22 14.83; O125 -7.68 8.68 15.11; O129 -5.71 11.99 15.58; O132 -3.22 9.71 16.13; H138 -3.18 10.38 16.82; C139 -4.78 7.15 17.61; O140 -4.47 7.70 16.33; H141 -5.49 7.79 18.15; H142 -5.23 6.16 17.47; H143 -3.87 7.04 18.22; H144 -3.85 8.62 16.41", "the path's end": "O79 -1.72 9.91 11.87; O85 -3.67 6.18 12.18; O90 -7.35 10.97 13.36; O95 -4.00 10.61 13.61; O96 -5.51 7.85 13.55; O99 0.26 10.70 13.83; O101 -1.92 7.84 13.90; Y102 -1.84 10.07 14.14; Y111 -3.79 6.55 14.42; Y116 -5.82 9.70 14.58; O119 -5.61 5.26 14.93; O122 -2.10 5.19 14.87; O123 -1.91 12.22 14.86; O125 -7.71 8.66 15.11; O129 -5.70 11.96 15.58; O132 -2.23 9.57 16.45; H138 -2.41 10.43 16.87; C139 -4.92 7.87 17.28; O140 -4.41 8.35 16.04; H141 -6.02 7.97 17.33; H142 -4.68 6.81 17.44; H143 -4.50 8.43 18.13; H144 -3.13 9.07 16.37"}, "notes_on_the_results": {"doubts": ["The old group bridged, but at the path's end O140 has no bond to Y102. "]}, "run_times": ["search for the step's paths with the learned potential PET-MAD and D3(BJ) (144 atoms): 6,963 s on 16 vCPUs (AMD EPYC).", "first guesses at the step's saddles with the learned potential PET-MAD and D3(BJ) (144 atoms): 434 s on 16 vCPUs (Intel Xeon).", "searches for saddles and their ends with a learned potential, and not DFT, 3 runs (144 atoms): 32 to 506 s each on one shared H100.", "turning groups about their bonds, with no energies: 2 s on 4 vCPUs (AMD EPYC).", "relaxations with a learned potential, and not DFT, 2 runs (141 to 144 atoms): 16 to 45 s each on one shared H100.", "checks of the proposed structures with the learned potential PET-MAD and D3(BJ), 2 runs (144 atoms): 53 to 242 s each on 8 vCPUs (AMD EPYC, Intel Xeon).", "r²SCAN+rVV10 relaxation in VASP, with the learned potential PET-MAD choosing the steps, 9 runs (138 to 144 atoms): 784 to 7,968 s each on 32 vCPUs (AMD EPYC, Intel Xeon).", "r²SCAN+rVV10 single point in VASP, after a rough start in RPBE, 12 runs (138 to 144 atoms): 499 to 2,150 s each on 32 vCPUs (AMD EPYC, Intel Xeon).", "r²SCAN+rVV10 relaxation of a molecule in VASP, with the learned potential PET-MAD choosing the steps, 2 runs (3 to 6 atoms): 129 to 160 s each on 8 vCPUs (AMD EPYC, Intel Xeon).", "r²SCAN+rVV10 single point of a molecule in VASP, after a rough start in RPBE, 2 runs (3 to 6 atoms): 77 to 90 s each on 8 vCPUs (Intel Xeon).", "r²SCAN+rVV10 search for saddles and their ends in VASP, with the learned potential PET-MAD choosing the steps (144 atoms): 25,896 s on 32 vCPUs (AMD EPYC).", "search for the lowest product with the learned potential PET-MAD and D3(BJ) (144 atoms): 361 s on 16 vCPUs (AMD EPYC).", "rev-vdW-DF2 single point of a molecule in VASP, after a rough start in RPBE, 2 runs (3 to 6 atoms): 31 to 44 s each on 8 vCPUs (Intel Xeon).", "RPBE single point of a molecule in VASP, after a rough start in RPBE, 2 runs (3 to 6 atoms): 16 to 26 s each on 8 vCPUs (AMD EPYC, Intel Xeon).", "HSE06-D3(BJ) single point of a molecule in VASP, after a rough start in RPBE, 2 runs (3 to 6 atoms): 21 to 29 s each on 8 vCPUs (Intel Xeon).", "rev-vdW-DF2 single point in VASP, after a rough start in RPBE, 5 runs (138 to 144 atoms): 555 to 831 s each on 16 vCPUs (AMD EPYC, Intel Xeon).", "RPBE single point in VASP, after a rough start in RPBE, 5 runs (138 to 144 atoms): 365 to 1,053 s each on 16 vCPUs (AMD EPYC, Intel Xeon).", "HSE06-D3(BJ) single point in VASP, after a rough start in RPBE, 5 runs (138 to 144 atoms): 1,384 to 3,074 s each on 32 vCPUs (AMD EPYC, Intel Xeon).", "r²SCAN+rVV10 force constants by finite differences in VASP, 5 runs (138 to 144 atoms): 21,746 to 38,698 s each on 32 vCPUs (AMD EPYC, Intel Xeon).", "r²SCAN+rVV10 force constants by finite differences in VASP, 2 runs (3 to 6 atoms): 367 to 438 s each on 8 vCPUs (Intel Xeon)."]}